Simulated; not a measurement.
{"formula": "Mo3SeBr7", "space_group": "P3m1", "property": "effective masses", "method": {"name": "r²SCAN+U+rVV10 without spin–orbit coupling or phonons, as the bare bands' conductivity masses, averaged over each edge's carriers at 300 K", "program": "The DFT code and BoltzTraP2 26.3.1"}, "notes": ["A carrier's mass is the harmonic mean over directions.", "The distance to the next band is the least at one k-point, among the states within 0.1 eV of the edge.", "A density-of-states mass is that of one band with both spins which would hold as many carriers.", "The moments are held in their order, which a real crystal may have lost at 300 K. Another order, even of nearly the same energy, can halve or double a heavy mass.", "These masses can depend strongly on the U, and with the same U two codes differed by a quarter in one of our tests. Real carriers in such a crystal may hop as small polarons, which are left out.", "The remaining notes are on the crystal's structure and ground state.", "r²SCAN+U+rVV10 can choose the wrong magnetic order, or give one to a crystal that really has none."], "caution": "Some of these results are doubtful; see the notes after them.", "structure": {"cell": {"a": 7.632, "c": 6.128}, "sites": [["Mo", "3d", 0.1636, 0.8364, 0], ["Se", "1a", 0, 0, 0.2316], ["Br", "1b", "1/3", "2/3", 0.7426], ["Br", "3d", 0.4965, 0.5035, 0.2365], ["Br", "3d", 0.837, 0.163, 0.754]], "relaxed_in": "r²SCAN+U+rVV10 (U = 2.7 eV on Mo)", "starting_structure": "a calculated one, made by putting other elements into a structure from the Materials Project or the Crystallography Open Database and relaxing it with the learned potential PET-OMat"}, "values": {"electron_mass_mₑ": 1.2, "electron_masses_by_direction_mₑ": {"in the ab plane": 0.87, "along c": 6.0}, "electron_density_of_states_mass_mₑ": 2.6, "effective_density_of_conduction_states_at_300_K_per_cm3": 1e+20, "conduction_bottom_at": "L", "distance_to_the_next_conduction_band_of_its_spin_eV": 0.05, "distance_to_the_conduction_bottom_of_the_other_spin_eV": 0.31, "hole_mass_mₑ": 5.4, "hole_masses_by_direction_mₑ": {"in the ab plane": 5.1, "along c": 6.4}, "hole_density_of_states_mass_mₑ": 5.7, "effective_density_of_valence_states_at_300_K_per_cm3": 3.4e+20, "valence_top_at": "L", "distance_to_the_next_valence_band_of_its_spin_eV": 0.18, "distance_to_the_valence_top_of_the_other_spin_eV": 0.66}, "ground_state": {"method": "r²SCAN+U+rVV10", "program": "dft", "energy_above_hull_meV_per_atom": 11, "magnetic_order": "ferromagnetic", "kind_of_order_is_decided_in_this_method": false}, "notes_on_the_results": {"notes": ["HSE06 puts the conduction bottom at Γ, so the electrons' masses may differ from these.", "The remaining notes are on the crystal's structure and ground state.", "The crystal's relaxation moved far from the starting structure.", "The magnetic order is undecided, since the runs disagree on how the lowest states rank.", "A U works against bonds between atoms of Mo or W, and favours moments in their place. In this crystal, atoms of Mo or W have moments, and their polyhedra share edges or faces. Not all such neighbours really bond. But if these do, their moments, their couplings and the gap may be false, and a form with shorter bonds may be more stable.", "The gap in r²SCAN+U+rVV10 may be too narrow, but a U on Mo or W can also open a gap in a crystal that is really a metal."], "on_the_method": {"known_error": "We have no test on magnets or on bands as narrow as its holes', whose masses depend strongly on the functional and the U, and whose real carriers often hop as small polarons."}}, "run_times": {"this_property": ["r²SCAN+U+rVV10 single point with band energies, 5 runs (11 atoms, 162 k-points, spin-polarised): from 27 s (bands at 27 k-points) to 84 s (bands at 320 k-points) on 16 vCPUs (Intel Xeon), summing to 4.6 min.", "BoltzTraP2, band interpolation and Boltzmann transport (11 atoms, 9 bands, 418 irreducible k-points): 5 s on 4 vCPUs (Intel Xeon).", "Together these used 74 vCPU-minutes."]}}